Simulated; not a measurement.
{"formula": "RbLiU2S5", "space_group": "I4/mcm", "property": "a calculation that gave no result", "of": {"calculation": "harmonic phonons", "settings": {"functional": "r2SCAN", "listed": true}}, "method": {"name": "harmonic phonons, for the crystal as relaxed in r²SCAN", "program": "dft"}, "notes": ["The remaining notes are on the crystal's structure and ground state.", "A partly filled 5f shell has several states in r²SCAN, and a calculation can end in one that is up to 0.1 eV per atom above the lowest, with another gap and another ranking of the magnetic orders.", "The ground state's moments on uranium are the spins alone, without the orbital moments that spin–orbit coupling brings. The real moments on uranium, and their order, may be quite different, or they may vanish.", "r²SCAN puts the filled 5f levels of uranium too high and the empty ones too low, so the real gap may be much wider than r²SCAN's.", "With spin–orbit coupling a gap in r²SCAN is usually too narrow, so it needn't be nearer the real one than the gap without.", "r²SCAN can choose the wrong magnetic order, or give one to a crystal that really has none."], "caution": "The crystal's structure or ground state is in some doubt; see the notes after the results.", "structure": {"cell": {"a": 7.691, "c": 14.122}, "sites": [["Rb", "4a", 0, 0, 0.25], ["Li", "4b", 0, 0.5, 0.25], ["U", "8h", 0.1644, 0.6644, 0], ["S", "4c", 0, 0, 0], ["S", "16l", 0.1429, 0.6429, 0.3794]], "relaxed_in": "r²SCAN", "starting_structure": "a calculated one from the Alexandria database"}, "ground_state": {"method": "r²SCAN", "program": "dft", "energy_above_hull_meV_per_atom": 8, "magnetic_order": "antiferromagnetic"}, "notes_on_the_results": {"notes": ["It was stopped before it finished.", "The remaining notes are on the crystal's structure and ground state.", "The ground state's band edges weren't searched for again with spin–orbit coupling, so its gap with that may be too wide."]}, "run_times": {"this_calculation": ["r²SCAN single point, 126 runs (spin-polarised): from 4.6 min to 78 min (both of those: 36 atoms, 64 k-points) on 16 vCPUs, summing to 71 h.", "r²SCAN single point, 10 runs (spin-polarised): from 20 min (36 atoms, 64 k-points) to 54 min (72 atoms, 32 k-points) on 32 vCPUs, summing to 6.2 h.", "r²SCAN single point, with its SCF unconverged, 80 runs (spin-polarised): from 11 min (36 atoms, 64 k-points) to 2.1 h (72 atoms, 32 k-points) on 16 vCPUs, summing to 64 h.", "PBEsol+U single point, 4 runs (36 atoms, spin-polarised): from 35 s (18 k-points) to 1.9 min (64 k-points) on 16 vCPUs (Intel Xeon), summing to 5.3 min.", "PBEsol+U search for the lowest filling of the orbitals (36 atoms, 3 k-points, spin-polarised, light settings): 12 min on 4 vCPUs (Intel Xeon).", "PBEsol+U relaxation (36 atoms, 24 k-points, spin-polarised, 7 steps): 3.4 min on 16 vCPUs (Intel Xeon).", "PBEsol+U single point with band energies, 2 runs (36 atoms, 63 k-points, spin-polarised): 97 s (bands at 5 k-points) and 2.0 min (bands at 73 k-points) on 16 vCPUs.", "Together these used 2355 vCPU-hours."]}}